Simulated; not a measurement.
{"formula": "Zr3ZnN", "space_group": "Cmcm", "property": "shifts of the vibrations at Γ with pressure", "method": {"name": "harmonic modes at Γ, from force constants by perturbation theory in r²SCAN, in cells with 2% less and more volume, with the shape and atoms relaxed", "program": "The DFT code, with our own scripts for the modes and their slopes", "known_error": "In our only test on a metal, Sb, the slope was nearly twice the measured one, while in 14 insulators without moments, half of 62 measured slopes, all under 10 cm⁻¹ per GPa, were met within 0.4."}, "notes": ["A Grüneisen parameter is −d ln ν/d ln V, and a slope is that times the frequency over the bulk modulus, both at zero pressure and 0 K.", "In our tests, two codes' Grüneisen parameters differed by up to 0.15 for lines above 170 cm⁻¹, and mostly by up to 0.4 for those from 90 to 150, and none under 90 was compared. For a line near 90 cm⁻¹ that pressure softens fast, they were −5.9 and −4.4.", "In our tests on 20 non-magnetic metals in r²SCAN, 1.5 times the k-points along each axis changed the highest line's Grüneisen parameter by 3% or less in 18, and by 10 and 14% in the other two.", "The k-points can move a metal's low modes far: in our tests a denser mesh raised one by half in one metal, and made a large imaginary one real in another."], "caution": "Some of these results are doubtful; see the notes after them.", "values": {"highest_mode_slope_cm-1_per_GPa": 4.7, "highest_mode_gruneisen_parameter": 1.27, "least_gruneisen_parameter_of_modes_from_50_cm-1": 0.7, "modes": [{"frequency_cm-1": 105, "symmetry": "B1u", "allowed_in": "infrared", "gruneisen_parameter": 0.7, "slope_cm-1_per_GPa": 0.6, "kinetic_energy_and_motion": "Zr 83%"}, {"frequency_cm-1": 117, "symmetry": "B1g", "allowed_in": "Raman", "gruneisen_parameter": 1.1, "slope_cm-1_per_GPa": 0.9, "kinetic_energy_and_motion": "Zn 51%, Zr 49%"}, {"frequency_cm-1": 118, "symmetry": "Au", "allowed_in": "neither Raman nor infrared", "gruneisen_parameter": 0.9, "slope_cm-1_per_GPa": 0.8, "kinetic_energy_and_motion": "Zr 94%"}, {"frequency_cm-1": 121, "symmetry": "Ag", "allowed_in": "Raman", "gruneisen_parameter": 1.9, "slope_cm-1_per_GPa": 1.6, "kinetic_energy_and_motion": "Zr 96%"}, {"frequency_cm-1": 140, "symmetry": "Ag", "allowed_in": "Raman", "gruneisen_parameter": 1.0, "slope_cm-1_per_GPa": 1.0, "kinetic_energy_and_motion": "Zn 67%, Zr 33%"}, {"frequency_cm-1": 143, "symmetry": "B3g", "allowed_in": "Raman", "gruneisen_parameter": 1.3, "slope_cm-1_per_GPa": 1.3, "kinetic_energy_and_motion": "Zn 54%, Zr 46%"}, {"frequency_cm-1": 151, "symmetry": "B2g", "allowed_in": "Raman", "gruneisen_parameter": 1.8, "slope_cm-1_per_GPa": 1.9, "kinetic_energy_and_motion": "Zr 100%"}, {"frequency_cm-1": 159, "symmetry": "B2u", "allowed_in": "infrared", "gruneisen_parameter": 1.5, "slope_cm-1_per_GPa": 1.7, "kinetic_energy_and_motion": "Zr 74%, Zn 26%"}, {"frequency_cm-1": 162, "symmetry": "B3u", "allowed_in": "infrared", "gruneisen_parameter": 2.0, "slope_cm-1_per_GPa": 2.3, "kinetic_energy_and_motion": "Zn 80%, Zr 19%"}, {"frequency_cm-1": 164, "symmetry": "B3g", "allowed_in": "Raman", "gruneisen_parameter": 1.3, "slope_cm-1_per_GPa": 1.6, "kinetic_energy_and_motion": "Zr 95%"}, {"frequency_cm-1": 168, "symmetry": "B1g", "allowed_in": "Raman", "gruneisen_parameter": 1.7, "slope_cm-1_per_GPa": 2.0, "kinetic_energy_and_motion": "Zr 87%"}, {"frequency_cm-1": 173, "symmetry": "B2u", "allowed_in": "infrared", "gruneisen_parameter": 1.26, "slope_cm-1_per_GPa": 1.6, "kinetic_energy_and_motion": "Zr 81%, Zn 17%"}, {"frequency_cm-1": 176, "symmetry": "B1u", "allowed_in": "infrared", "gruneisen_parameter": 1.7, "slope_cm-1_per_GPa": 2.1, "kinetic_energy_and_motion": "Zn 59%, Zr 38%"}, {"frequency_cm-1": 180, "symmetry": "B3g", "allowed_in": "Raman", "gruneisen_parameter": 2.12, "slope_cm-1_per_GPa": 2.7, "kinetic_energy_and_motion": "Zr 63%, Zn 37%"}, {"frequency_cm-1": 187, "symmetry": "B1g", "allowed_in": "Raman", "gruneisen_parameter": 1.44, "slope_cm-1_per_GPa": 1.9, "kinetic_energy_and_motion": "Zr 64%, Zn 36%"}, {"frequency_cm-1": 206, "symmetry": "B3u", "allowed_in": "infrared", "gruneisen_parameter": 0.91, "slope_cm-1_per_GPa": 1.3, "kinetic_energy_and_motion": "Zr 98%"}, {"frequency_cm-1": 212, "symmetry": "B2u", "allowed_in": "infrared", "gruneisen_parameter": 1.66, "slope_cm-1_per_GPa": 2.5, "kinetic_energy_and_motion": "Zr 61%, Zn 38%"}, {"frequency_cm-1": 217, "symmetry": "B1u", "allowed_in": "infrared", "gruneisen_parameter": 1.3, "slope_cm-1_per_GPa": 2.0, "kinetic_energy_and_motion": "Zr 87%"}, {"frequency_cm-1": 220, "symmetry": "Ag", "allowed_in": "Raman", "gruneisen_parameter": 1.56, "slope_cm-1_per_GPa": 2.5, "kinetic_energy_and_motion": "Zr 78%, Zn 22%"}, {"frequency_cm-1": 234, "symmetry": "Ag", "allowed_in": "Raman", "gruneisen_parameter": 1.41, "slope_cm-1_per_GPa": 2.4, "kinetic_energy_and_motion": "Zr 93%"}, {"frequency_cm-1": 250, "symmetry": "B3g", "allowed_in": "Raman", "gruneisen_parameter": 1.45, "slope_cm-1_per_GPa": 2.6, "kinetic_energy_and_motion": "Zr 97%"}, {"frequency_cm-1": 449, "symmetry": "B1u", "allowed_in": "infrared", "gruneisen_parameter": 1.36, "slope_cm-1_per_GPa": 4.3, "kinetic_energy_and_motion": "N 94%; stretches Zr–N"}, {"frequency_cm-1": 461, "symmetry": "B2u", "allowed_in": "infrared", "gruneisen_parameter": 1.36, "slope_cm-1_per_GPa": 4.5, "kinetic_energy_and_motion": "N 94%; stretches Zr–N"}, {"frequency_cm-1": 469, "symmetry": "B1u", "allowed_in": "infrared", "gruneisen_parameter": 1.62, "slope_cm-1_per_GPa": 5.4, "kinetic_energy_and_motion": "N 91%; stretches Zr–N"}, {"frequency_cm-1": 505, "symmetry": "B2u", "allowed_in": "infrared", "gruneisen_parameter": 1.51, "slope_cm-1_per_GPa": 5.4, "kinetic_energy_and_motion": "N 99%; stretches Zr–N"}, {"frequency_cm-1": 517, "symmetry": "Au", "allowed_in": "neither Raman nor infrared", "gruneisen_parameter": 1.26, "slope_cm-1_per_GPa": 4.7, "kinetic_energy_and_motion": "N 94%; stretches Zr–N"}, {"frequency_cm-1": 517, "symmetry": "B3u", "allowed_in": "infrared", "gruneisen_parameter": 1.27, "slope_cm-1_per_GPa": 4.7, "kinetic_energy_and_motion": "N 95%; stretches Zr–N"}], "bulk_modulus_GPa": 140, "percent_change_of_axes_for_1_percent_of_volume": {"a": 0.28, "b": 0.4, "c": 0.32}}, "structure": {"cell": {"a": 3.352, "b": 11.491, "c": 8.885}, "sites": [["Zr", "4c", 0, 0.0499, 0.25], ["Zr", "8f", 0, 0.374, 0.0489], ["Zn", "4c", 0, 0.7442, 0.25], ["N", "4a", 0, 0, 0]], "relaxed_in": "r²SCAN", "starting_structure": "a calculated one from the Materials Project"}, "ground_state": {"method": "r²SCAN", "program": "dft", "energy_above_hull_meV_per_atom": 0, "magnetic_order": "none"}, "notes_on_the_results": {"notes": ["If it's really a metal, free electrons largely hide the infrared lines.", "A separate calculation of its harmonic spectrum, by frozen waves, found no imaginary mode at its own wavevectors."]}, "run_times": {"this_property": ["r²SCAN relaxation in a fixed cell, 6 runs (10 atoms, 576 k-points): from 16 s (4 steps) to 38 s (3 steps) on 16 vCPUs, summing to 2.4 min.", "r²SCAN DFPT Γ-point phonons with their ground state, 3 runs (10 atoms, 576 k-points): 11 to 22 min each on 16 vCPUs, summing to 44 min.", "Together these used 12 vCPU-hours."]}}